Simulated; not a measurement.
{"formula": "Y4AsSe3", "space_group": "I4/mmm", "property": "plasma frequency and Fermi velocity", "method": {"name": "r²SCAN", "program": "The DFT code and BoltzTraP2 26.3.1", "known_error": "In our tests on 28 metals, its plasma frequencies missed the measured ones by 13% in the median and were mostly too high, most of all in the magnets Fe and FeSn, at 1.7 and 2.6 times the measured."}, "notes": ["BoltzTraP2 interpolated the bands from 278 irreducible k-points. The sums over the Fermi surface are at 300 K, without spin–orbit coupling. The plasma frequency is Drude's, unscreened. All electrons are taken to have one mean free path λ, which isn't calculated. Correlations that make electrons heavier are left out."], "structure": {"cell": {"a": 5.771, "c": 11.581}, "sites": [["Y", "4c", 0, 0.5, 0], ["Y", "4e", 0, 0, 0.2417], ["As", "2a", 0, 0, 0], ["Se", "2b", 0, 0, 0.5], ["Se", "4d", 0, 0.5, 0.25]], "relaxed_in": "r²SCAN", "starting_structure": "a calculated one from the Materials Project"}, "values": {"plasma_frequency_eV": 5.03, "rms_fermi_velocity_1e5_m_per_s": 7.53, "resistivity_times_mean_free_path_1e-16_ohm_m2": 15.8, "lowest_plasma_frequency_eV": 3.64, "highest_plasma_frequency_eV": 5.59, "resistivity_times_mean_free_path_along_best_axis_1e-16_ohm_m2": 13.1, "resistivity_times_mean_free_path_along_worst_axis_1e-16_ohm_m2": 26.9}, "ground_state": {"method": "r²SCAN", "program": "dft", "energy_above_hull_meV_per_atom": 2, "magnetic_order": "none"}, "notes_on_the_results": {"notes": ["The plasma frequency is 5.59 eV in the ab plane and 3.64 along c, with a root mean square of 5.03. On their own k-mesh, these sums have 0.41 states per eV and atom at the Fermi level.", "The resistivity times λ is 13.1 × 10⁻¹⁶ Ω m² in the ab plane and 26.9 along c, with a harmonic mean of 15.8."]}, "run_times": {"this_property": ["r²SCAN single point with band energies, 2 runs (8 atoms, 245 k-points): 11 s (bands at 46 k-points) and 16 s (bands at 105 k-points) on 4 vCPUs (AMD EPYC).", "r²SCAN single point with band energies, 3 runs (8 atoms, 245 k-points): from 11 s (bands at 278 k-points) to 16 s (bands at 320 k-points) on 16 vCPUs (AMD EPYC), summing to 39 s.", "BoltzTraP2, band interpolation and Boltzmann transport, 3 runs (8 atoms, 6 bands): from 7 s (46 irreducible k-points) to 9 s (278 irreducible k-points) on 4 vCPUs (Intel Xeon), summing to 25 s.", "Together these used 14 vCPU-minutes."]}}